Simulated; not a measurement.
{"formula": "CaPd2", "space_group": "Fd-3m", "property": "core-level shift in X-ray photoemission", "of": {"line": "Ca 2p", "reference": "calcium, in space group 225"}, "method": {"name": "r²SCAN without spin–orbit coupling, with a core electron lifted to the Fermi level on one atom in a supercell of 48 atoms, and the valence electrons relaxed (ΔSCF). Our own script subtracts the reference crystal's result", "program": "VASP 6.6.1", "known_error": "In our tests on 43 lines of metals it missed the measured shifts by 0.3 eV on average, and Pd's and Pt's in intermetallics were about 0.6 too high."}, "notes": ["A positive shift is a higher binding energy than the reference's. The initial-state part is from the level's depth in the ground state, and the screening part is positive where the hole is screened less well than in the reference. Satellites, vibrations and surfaces are left out.", "The level's depth is from the crystal's own cell, and the screening part from two runs of the supercell with the same settings, with the hole and without. There the hole's atom is a species of its own, and the others may have softer PAW files.", "The reference was calculated at its measured structure."], "caution": "The crystal's structure or ground state is in some doubt; see the notes after the results.", "structure": {"origin_choice": 2, "cell": {"a": 7.669}, "sites": [["Ca", "8a", 0.125, 0.125, 0.125], ["Pd", "16d", 0.5, 0.5, 0.5]], "relaxed_in": "r²SCAN", "starting_structure": "a calculated one from the Materials Project"}, "values": {"binding_energy_from_the_fermi_level_eV": 345.69, "binding_energy_shift_eV": -0.51, "initial_state_part_eV": -1.1, "screening_part_eV": 0.59, "counted_from": "the Fermi level", "reference_counted_from": "the Fermi level"}, "ground_state": {"method": "r²SCAN", "program": "our DFT code", "energy_above_hull_meV_per_atom": 0, "magnetic_order": "none"}, "notes_on_the_results": {"notes": ["The remaining notes are on the crystal's structure and ground state.", "Learned potentials relaxed some other structures of this formula and put them higher, and DFT didn't calculate them, so one may still be lower."]}, "run_times": {"this_property": ["VASP, r²SCAN ground state with its core levels, 2 runs: 11 s (1 atom, 17×17×17 k-mesh) and 50 s (6 atoms, 9×9×9 k-mesh) on 16 vCPUs.", "VASP, r²SCAN ΔSCF core-level binding energy from a ground state and a core-hole run, 2 runs (3×3×3 k-mesh): 15 min (27 atoms) and 35 min (48 atoms) on 16 vCPUs (AMD EPYC).", "Together these used 14 vCPU-hours.", "Its runs, timed or not, include those on its reference."]}}